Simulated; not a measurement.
{"molecule": "SiS", "what": "The cross section and rate for the ionisation of silicon monosulfide by electrons, with its polarisability, in the gas", "formula": "SSi", "about": "Each species is calculated as one molecule in vacuum, in its lowest form found. Molecules are chosen to fill series, and some have never been made.", "series": ["The ions of MS, in the gas"], "method": {"structure": "The lowest form found of the neutral, a singlet, from starts that the learned potential OrbMol-v2 proposed. It was relaxed in ωB97X-D3(BJ), in PySCF.", "cross_section": "The binary-encounter-Bethe (BEB) model of Kim and Rudd (Phys. Rev. A 50, 3954), a formula with no fitted constant, on the binding and kinetic energies of Hartree–Fock orbitals from PySCF 2.15.1. Those are in def2-TZVP. The level with the largest share (94%) of the orbital that ωB97X-D3(BJ)'s ion lacks is moved to ωB97M-V's vertical ionisation energy, as is any that lies above that, and the others keep Hartree–Fock's energies, which are often too deep. The rates depend strongly on those levels, so they're rougher than the peak. It's the total over all the ions that a collision gives, but leaves out excitation followed by autoionisation. Orbitals of like energies are listed together. Atoms beyond Ne have that basis uncontracted, and SBKJC core potentials, after Huo and Kim (Chem. Phys. Lett. 319, 576). Ionisation from those cores is left out.", "on_G₀W₀'s_levels": "The same sum, on ωB97X-D3(BJ)'s orbitals in that basis, with their binding energies from PySCF's G₀W₀ (density-fitted, by analytic continuation), and with no level moved. Each estimates a band of the photoelectron spectrum, without spin–orbit coupling, though beyond about 20 eV a real band often breaks up into satellites. Levels that DFT puts deeper than 40 eV only keep DFT's energies, and are marked so. A level's make-up is Löwdin's, in the free atoms' orbitals.", "dipole_and_polarisability": "ωB97M-V without its VV10 term, in PySCF, with all electrons in x2c-TZVPPall and diffuse functions. The polarisability is the electronic part alone, from the dipole in small static fields."}, "checks_against_measurements": ["On 13 measured peak cross sections of main-group molecules (etchants, CO2 and halides of Si, Ga, Ge and Sn), BEB on Hartree–Fock's levels is off by a mean of 1.54 Å² (20.6%), and it misses the limits that were set beforehand (20% in values, 50% in their differences, and 85% of those with the right sign). Its mean signed error is -9.8%, and its largest is 3.71 Å². Its differences between related molecules are 38% off, and 10 of the 11 that are clearly not zero have the right sign. On those 13, BEB on G₀W₀'s levels is off by 22.7%, and misses the limits too. On 7 more (alcohols, oxides of nitrogen and C2H2), which are too few to judge, the two are off by 12.5% and 20.6%, or 16.1% and 19.5% with a rough value for SiMe4.", "The rates, and the cross sections away from the peak, aren't checked.", "On 240 measured photoelectron bands up to 20 eV, of 50 small closed-shell molecules with no metal (matched in order), G₀W₀ is off by a mean of 0.24 eV (1.6%) and at most 1.0 eV, which passes the limit of 3% that was set beforehand. On 58 measured first bands of closed shells, many with heavy atoms, G₀W₀ is off by a mean of 0.15 eV (1.3%) and at most 0.5 eV, which passes the limit of 3% that was set beforehand. Radicals' aren't checked.", "On 16 measured polarisabilities (of hydrides, halides, three metallocenes and OsO4), ωB97M-V is off by a mean of 0.31 Å³ (3.6%), which passes the limit of 6% that was set beforehand, as do its trends. It had no case like this one, so this counts as unchecked."], "vertical_ionisation_energy_eV": {"ωB97M-V": 10.47, "PBE0-D3(BJ)": 10.39, "r²SCAN-D4": 10.32, "B2GP-PLYP-D3(BJ)": 10.38, "CCSD(T)": 10.46}, "Hartree–Fock_orbitals_[binding_eV,kinetic_eV,electrons]": [[10.6, 15.5, 6, "moved to the ionisation energy"], [15.6, 12.8, 2], [25.7, 11.1, 2]], "BEB_cross_section_Å²": {"12 eV": 0.79, "15 eV": 2.25, "20 eV": 4.25, "30 eV": 6.39, "50 eV": 7.53, "70 eV": 7.38, "100 eV": 6.72, "200 eV": 4.84, "500 eV": 2.64, "1000 eV": 1.55}, "its_peak": {"eV": 54, "Å²": 7.55}, "BEB_rate_coefficient_for_Maxwellian_electrons_m³_per_s": {"kT = 2 eV": {"value": 3.6e-16, "with_the_methods'_highest_and_lowest_ionisation_energies": [3.6e-16, 4e-16]}, "kT = 3 eV": {"value": 2.7e-15, "with_the_methods'_highest_and_lowest_ionisation_energies": [2.7e-15, 2.9e-15]}, "kT = 5 eV": {"value": 1.6e-14, "with_the_methods'_highest_and_lowest_ionisation_energies": [1.6e-14, 1.6e-14]}, "kT = 10 eV": {"value": 6.8e-14, "with_the_methods'_highest_and_lowest_ionisation_energies": [6.8e-14, 7e-14]}}, "on_G₀W₀'s_levels": {"G₀W₀_levels_[binding_eV,kinetic_eV,electrons,make-up]": [[10.6, 15.9, 6, "63% S 3p, 25% Si 3p"], [14.8, 12.5, 2, "46% Si 3s, 36% S 3p"], [21.9, 11.1, 2, "69% S 3s"]], "BEB_cross_section_Å²": {"12 eV": 0.704, "15 eV": 2.14, "20 eV": 4.19, "30 eV": 6.48, "50 eV": 7.67, "70 eV": 7.52, "100 eV": 6.85, "200 eV": 4.94, "500 eV": 2.69, "1000 eV": 1.58}, "its_peak": {"eV": 54, "Å²": 7.69}, "BEB_rate_coefficient_for_Maxwellian_electrons_m³_per_s": {"kT = 2 eV": 3.3e-16, "kT = 3 eV": 2.6e-15, "kT = 5 eV": 1.5e-14, "kT = 10 eV": 6.8e-14}, "agreement": "Its first level, at 10.53 eV, is 1% above ωB97M-V's vertical ionisation energy. Its peak is 2% above that on Hartree–Fock's levels, and its rate at kT = 3 eV is 5% below theirs."}, "in_ωB97M-V": {"dipole_moment_D": 1.94, "mean_polarisability_Å³": 7.35}, "atoms_in_ωB97X-D3(BJ)_Å": "Si 0.000 0.000 0.000; S -1.611 0.414 0.952", "run_times": ["ωB97X-D3(BJ) relaxations of a neutral species, with its vibrations, and its single points in four functionals and with spin–orbit coupling, and its ions at that structure, its Hartree–Fock orbitals and its dipole in small fields, in PySCF (2 atoms): 59 s on 4 vCPUs (AMD EPYC).", "ωB97X-D3(BJ) single points of a neutral and its cation, with the neutral's Hartree–Fock orbitals and G0W0 levels, in PySCF (2 atoms): 10 s on 4 vCPUs (AMD EPYC)."]}